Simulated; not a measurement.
{"formula": "KB21H18", "space_group": "C2", "property": "Pockels effect", "method": {"name": "r²SCAN perturbation theory for χ⁽²⁾, the Raman tensors, the Born charges and the vibrations at Γ, in a clamped cell at 0 K and at low optical frequency", "program": "The DFT code, with our own scripts for combining those by Veithen, Gonze and Ghosez's formula", "known_error": "The error of these figures isn't known, since our tests against measurement counted no such run."}, "notes": ["The groups that contain hydrogen are held in one orientation here. In a real crystal such groups often turn or are disordered, which can average their share of the effect away.", "The remaining notes are on the crystal's structure and ground state.", "The gap in r²SCAN is typically 20 to 30% too narrow, by our tests."], "caution": "Some of these results are doubtful; see the notes after them.", "values": {"largest_r_pm_per_V": null, "largest_n3r_pm_per_V": null, "largest_n3r_over_the_permittivity_along_the_field_pm_per_V": null}, "structure": {"cell": {"a": 12.555, "b": 7.132, "c": 16.903, "beta": 95.56}, "sites": [["K", "2a", 0, -0.03, 0], ["K", "2b", 0, 0.2034, 0.5], ["B", "4c", 0.0197, 0.7564, 0.7096], ["B", "4c", 0.0359, 0.7834, 0.6093], ["B", "4c", 0.0477, 0.5541, 0.6532], ["B", "4c", 0.0717, 0.6978, 0.8393], ["B", "4c", 0.0984, 0.9474, 0.6796], ["B", "4c", 0.1187, 0.5752, 0.75], ["B", "4c", 0.1231, 0.465, 0.8456], ["B", "4c", 0.1332, 0.6286, 0.5805], ["B", "4c", 0.1513, 0.8218, 0.7663], ["B", "4c", 0.1606, 0.6372, 0.9205], ["B", "4c", 0.1632, 0.0997, 0.1755], ["B", "4c", 0.164, 0.8659, 0.5963], ["B", "4c", 0.1764, 0.8574, 0.8714], ["B", "4c", 0.1863, 0.494, 0.6608], ["B", "4c", 0.2087, 0.3362, 0.1821], ["B", "4c", 0.2104, 0.218, 0.0921], ["B", "4c", 0.2363, 0.4323, 0.791], ["B", "4c", 0.2382, 0.8984, 0.6876], ["B", "4c", 0.2402, 0.1916, 0.3678], ["B", "4c", 0.2425, 0.9818, 0.108], ["B", "4c", 0.2478, 0.1609, 0.2632], ["H", "4c", 0.0192, 0.4369, 0.3597], ["H", "4c", 0.018, 0.7298, 0.15], ["H", "4c", 0.0425, 0.8267, 0.4316], ["H", "4c", 0.0656, 0.7806, 0.2692], ["H", "4c", 0.067, 0.1039, 0.6845], ["H", "4c", 0.0658, 0.3371, 0.8565], ["H", "4c", 0.071, 0.0657, 0.1788], ["H", "4c", 0.1246, 0.629, 0.983], ["H", "4c", 0.1292, 0.5558, 0.5168], ["H", "4c", 0.1576, 0.005, 0.9], ["H", "4c", 0.1495, 0.2735, 0.0388], ["H", "4c", 0.1489, 0.4618, 0.1866], ["H", "4c", 0.1575, 0.1683, 0.3954], ["H", "4c", 0.1835, 0.9703, 0.5445], ["H", "4c", 0.2057, 0.8576, 0.0672], ["H", "4c", 0.1979, 0.5192, 0.3059], ["H", "4c", 0.2153, 0.3404, 0.6489], ["H", "4c", 0.2415, 0.7826, 0.2313]], "relaxed_in": "r²SCAN", "starting_structure": "a measured one from the Crystallography Open Database"}, "ground_state": {"method": "r²SCAN", "program": "dft", "energy_above_hull_meV_per_atom": 0, "magnetic_order": "none"}, "notes_on_the_results": {"notes": ["This run failed a check, so its figures are only in these notes, as calculated, and aren't given as values. The polar vibrations' springs are so weak, above all that of the one at 36 cm⁻¹, that an error of 0.06 eV/Å² in the force constants could change the result by more than a quarter. That vibration's kinetic energy is 61% B and 32% K.", "The electrons' response keeps r²SCAN's own gap, which is about 4.7 eV on its k-mesh, though a mesh can miss the band edges. The cell is clamped, as above its acoustic resonances, so the part that a piezoelectric strain adds is left out.", "r in pm/V, with its electrons' and its ions' parts in brackets, and x along a, y along b and z normal to both: r₅₂ = −0.57 (−0.07, −0.50), r₆₃ = −0.42 (−0.08, −0.34), r₄₁ = −0.36 (−0.07, −0.29), r₃₂ = −0.21 (+0.02, −0.23), r₂₂ = −0.14 (+0.02, −0.17), r₆₁ = −0.13 (−0.02, −0.11), and the other independent entries are smaller.", "The largest coefficient for any polarisation of the light and direction of the field is 0.74 pm/V, for light polarised at θ = 47° from z and φ = 33° from x, and a field at θ = 68° from z and φ = 68° from x. The clamped permittivity along that field is 4.70.", "Of that coefficient, taken as positive, the electrons give +0.07 pm/V and the ions +0.67. The ions' largest parts come from the vibrations at 36 cm⁻¹ (+0.19 pm/V, with its kinetic energy 61% on B and 32% on K), 60 cm⁻¹ (+0.14 pm/V, with 75% on K and 22% on B) and 64 cm⁻¹ (+0.12 pm/V, with 87% on B). With the force constants stiffer by an assumed error of 0.06 eV/Å², the largest r would be about 0.52 pm/V. With them as much softer, it could change far more.", "The electrons' refractive index n at low frequency is 1.673 for light polarised at θ = 75° from z and φ = 180° from x; 1.687 along b; 1.816 at θ = 15° from z and φ = 0° from x (x lies along a, and z is normal to a and b). A field E changes the refractive index n by −n³rE/2.", "The product n³r reaches 4.14 pm/V, for light polarised at θ = 39° from z and φ = 12° from x, and a field at θ = 82° from z and φ = 82° from x. There n is 1.789 and r is 0.72 pm/V, of which the electrons give +0.06 pm/V and the ions +0.66. The ions' largest parts come from the vibrations at 36 cm⁻¹ (+0.30 pm/V, with its kinetic energy 61% on B and 32% on K) and 64 cm⁻¹ (+0.17 pm/V, with 87% on B). With the force constants stiffer by an assumed error of 0.06 eV/Å², the r in the largest n³r would be about 0.44 pm/V. With them as much softer, it could change far more.", "The ratio of n³r to the clamped permittivity along the field reaches 0.95 pm/V, for light polarised at θ = 38° from z and φ = 0° from x, and a field along b. There n is 1.791, the clamped permittivity is 4.36, and r is 0.72 pm/V, of which the electrons give +0.06 pm/V and the ions +0.66. The ions' largest parts come from the vibrations at 36 cm⁻¹ (+0.31 pm/V, with its kinetic energy 61% on B and 32% on K) and 64 cm⁻¹ (+0.18 pm/V, with 87% on B). With the force constants stiffer by an assumed error of 0.06 eV/Å², the r in the largest n³r over the permittivity would be about 0.43 pm/V. With them as much softer, it could change far more."]}, "run_times": {"this_property": ["r²SCAN DFPT Raman tensors and χ⁽²⁾ with their ground state (80 atoms, 9 k-points, 18-point k-mesh for the density and further k-points of its own for the field's response): 4.6 min on 16 vCPUs (Intel Xeon).", "r²SCAN DFPT Γ-point phonons, permittivity and Born charges with their ground state (80 atoms, 15 k-points, further k-points of its own for the field's response): 6.6 min on 16 vCPUs (Intel Xeon).", "Together these used 3.0 vCPU-hours."]}}